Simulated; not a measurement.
{"formula": "La2MnGe4", "space_group": "Amm2", "property": "relaxed structure and formation energy", "method": {"name": "r²SCAN", "program": "dft", "known_error": "On magnetic metals in our tests, it missed measured formation enthalpies by 0.08 eV per atom and volumes by 2% on average. Its competing phases and elements may have used any of our builds. Put on one zero, their energies agreed within 0.13 meV per atom in nine of ten, but about one magnetic run in fifty ended in another state."}, "notes": ["A learned potential took the relaxation's first steps, and DFT finished it. No distortion of lower symmetry was looked for, except any that an order of spins or orbitals brings, so the crystal may be unstable against one.", "The hull is built from a list of measured and predicted phases of these elements, in the same method. Most of those were relaxed by a learned potential and then loosely by DFT, which in a few left the potential's cell as it was.", "In our tests the cohesive energies of 22 transition metals missed by 0.4 eV per atom on average, and a compound carries its elements' errors in proportion.", "The states at the Fermi level are averaged over about 0.1 eV.", "A label such as La1 counts that element's sites, in the structure's order.", "The formation energy is relative to double hcp La, antiferromagnetic δ-Mn (lower in r²SCAN than its usual form) and diamond Ge.", "Our list of phases has no other structure of this formula, so none was compared.", "r²SCAN can give a metal moments that are too large, or that the real one lacks, and can choose the wrong order."], "caution": "Some of these results are doubtful; see the notes after them.", "values": {"formation_energy_eV_per_atom": -0.676, "energy_above_hull_meV_per_atom": 48, "cohesive_energy_eV_per_atom": 4.48, "band_gap_eV": 0.0, "states_at_fermi_level_per_eV_per_atom": 0.37, "unenhanced_sommerfeld_coefficient_mJ_per_K2_per_mol_of_atoms": 0.87, "density_g_per_cm3": 6.45, "volume_Å3_per_atom": 22.94, "magnetic_order": "antiferromagnetic", "kind_of_order_is_decided_in_this_method": true, "net_moment_μB_per_formula_unit": 0.0, "dimensions_of_bonding": 3, "is_polar": true, "nearest_neighbours_Å": {"Mn–Ge": 2.45, "Ge–Ge": 2.58, "La–Ge": 3.12}, "neighbours": {"La1": "10 Ge at 3.12 to 3.40 Å", "La2": "10 Ge at 3.23 to 3.47 Å and 4 Mn at 3.36 Å", "Mn": "5 Ge (2 at 2.45, 2 at 2.51 and 1 at 2.52 Å) and 4 La at 3.36 Å", "Ge1 and Ge4": "2 Mn at 2.45 to 2.51 Å (118 to 123° apart), 4 Ge at 3.04 Å and 4 La at 3.12 to 3.47 Å", "Ge2": "1 Mn at 2.52 Å, 2 Ge at 2.58 Å and 6 La (4 at 3.23 and 2 at 3.40 Å)", "Ge3": "2 Ge at 2.58 Å (109° apart) and 6 La (4 at 3.24 and 2 at 3.40 Å)"}, "lowest_mixture_of_other_formulas": [{"formula": "La6Ge11", "space_group": "P2_1/c", "share_of_atoms": 0.607, "formation_energy_eV_per_atom": -0.808, "structure_is_from": "the Materials Project"}, {"formula": "LaMn2Ge2", "space_group": "I4/mmm", "share_of_atoms": 0.357, "formation_energy_eV_per_atom": -0.653, "structure_is_from": "the Materials Project"}, {"formula": "Ge", "share_of_atoms": 0.036}], "energy_above_that_mixture_meV_per_atom": 48}, "structure": {"cell": {"a": 4.2, "b": 4.406, "c": 17.355}, "sites": [["La", "2a", 0, 0, 0], ["La", "2b", 0.5, 0, 0.2123], ["Mn", "2a", 0, 0, 0.7942], ["Ge", "2a", 0, 0, 0.3638], ["Ge", "2a", 0, 0, 0.6492], ["Ge", "2b", 0.5, 0, 0.5632], ["Ge", "2b", 0.5, 0, 0.8668]], "relaxed_in": "r²SCAN", "before_relaxation": {"source": "a calculated one, made by putting other elements into a structure from the Materials Project or the Crystallography Open Database and relaxing it with the learned potential PET-OMat", "space_group": "Amm2", "cell": {"a": 4.32, "b": 4.451, "c": 16.248}, "sites": [["La", "2a", 0, 0, 0], ["La", "2b", 0.5, 0, 0.2056], ["Mn", "2a", 0, 0, 0.8028], ["Ge", "2a", 0, 0, 0.3556], ["Ge", "2a", 0, 0, 0.6538], ["Ge", "2b", 0.5, 0, 0.5514], ["Ge", "2b", 0.5, 0, 0.8562]]}}, "notes_on_the_results": {"notes": ["In its magnetic order, a distortion shifts atoms by up to 0.04 Å, which is averaged out in the structure that is given."]}, "run_times": {"relaxation_and_ground_state": ["r²SCAN single point, 5 runs (7 atoms, spin-polarised): from 13 s (64 k-points) to 32 s (384 k-points, light settings) on 4 vCPUs (AMD EPYC), summing to 2.2 min.", "r²SCAN single point, 8 runs (spin-polarised): from 8 s (14 atoms, 135 k-points, light settings) to 32 s (14 atoms, 294 k-points) on 16 vCPUs (AMD EPYC), summing to 2.6 min.", "r²SCAN relaxation, 4 runs (spin-polarised): from 15 s (7 atoms, 280 k-points, 2 steps) to 57 s (14 atoms, 140 k-points, 5 steps) on 16 vCPUs (AMD EPYC), summing to 2.1 min.", "r²SCAN single point with band energies (14 atoms, 294 k-points, bands at 214 k-points, spin-polarised): 82 s on 16 vCPUs (AMD EPYC).", "Together these used 1.7 vCPU-hours."]}}